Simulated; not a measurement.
{"series": "Impurities in place of O at interface 1, in a stack of monoclinic HfO₂(010) between TiN(001) electrodes with 3.7 more O per nm², by the element", "what_changes": "the element", "about": "These values are gathered from the members' own records, and the series may have further members that aren't given here. A pair of members is compared in the methods that have both. The methods disagree on it if two put it in opposite orders, each by more than any stated margin, and it's otherwise too close to tell if one is within that margin. Signs are counted likewise. A percentage is null where the mean size is within the margin. Agreement between methods doesn't show that they're right.", "quantities": [{"quantity": "the formation energy at the electrode's Fermi level, with atoms from their elements, in eV", "methods_and_checks": ["Plane-wave PAW DFT, with waves that fade out about a cutoff of 510 eV and end at 561, a shifted 2×2×1 k-mesh and 0.2 eV of Gaussian smearing, extrapolated to none. The meta-GGA r²SCAN relaxed all the atoms, and so did the screened hybrid HSE06 for a defect that was put over 3.5 Å into the oxide. The other values, with the meta-GGA LAK's and the GGA PBEsol's, are single points on r²SCAN's structures. Each functional's last run had a search for lower electronic states, and a free spin unless a note says otherwise. A hybrid gives the oxide the widest gap of these, and is the least suited to the metal. Against 10 measured barriers for electrons, in stacks with stoichiometric interfaces, HSE06 was 1.34 eV off on average (42% of their size), mostly too low. That failed our check, as it did no better between like cases than predicting no change. Against 8 measured barriers for electrons, in stacks with oxidised interfaces, HSE06 was 0.80 eV off on average (25% of their size), mostly too low. That failed our check, as it did no better between like cases than predicting no change. A defect's shift of the barrier had the measured sign in 9 of 9 cases in HSE06, as a median over sites, though 7 of those medians were under 0.1 eV. No formation energy or size of a shift was checked. The cell is neutral, so any charge on the defect comes from the electrodes, whose Fermi level sets it. Every value is for this cell's 9.4 × 10¹³ defects per cm², with no correction to a lone defect. Inside the oxide that density favours smaller charges, lowers a positive defect's levels and raises a negative one's. No value has vibrations or temperature. The site lies 2.0 Å from the electrode's outer plane at interface 1, where O126 had two Hf and one Ti."], "members": [{"member": "C", "HSE06": 6.45, "LAK": 6.8, "r²SCAN": 6.77, "PBEsol": 6.87}, {"member": "F", "HSE06": -0.14, "LAK": -0.23, "r²SCAN": -0.25, "PBEsol": -0.26}, {"member": "H", "HSE06": 4.53, "LAK": 4.72, "r²SCAN": 4.63, "PBEsol": 4.2}, {"member": "N", "HSE06": 3.23, "LAK": 3.38, "r²SCAN": 3.37, "PBEsol": 3.36}], "agreement": {"margin": 0.05, "all methods": {"on_each_member's_sign": {"agree": 4, "disagree": 0}, "on_each_pair's_order": {"agree": 6, "disagree": 0}}, "LAK against HSE06": {"on_each_member's_sign": {"agree": 4, "disagree": 0}, "on_each_pair's_order": {"agree": 6, "disagree": 0}, "mean_difference": 0.15, "mean_absolute_difference_as_percent_of_the_mean_size": 5.4, "mean_absolute_difference_in_changes_between_members_as_percent_of_their_mean_size": 6.5}, "r²SCAN against HSE06": {"on_each_member's_sign": {"agree": 4, "disagree": 0}, "on_each_pair's_order": {"agree": 6, "disagree": 0}, "mean_difference": 0.112, "mean_absolute_difference_as_percent_of_the_mean_size": 4.7, "mean_absolute_difference_in_changes_between_members_as_percent_of_their_mean_size": 6.3}, "PBEsol against HSE06": {"on_each_member's_sign": {"agree": 4, "disagree": 0}, "on_each_pair's_order": {"agree": 6, "disagree": 0}, "mean_difference": 0.025, "mean_absolute_difference_as_percent_of_the_mean_size": 7.0, "mean_absolute_difference_in_changes_between_members_as_percent_of_their_mean_size": 11.9}}}, {"quantity": "the shift of the electron barrier at the nearer interface, in eV", "methods_and_checks": ["Plane-wave PAW DFT, with waves that fade out about a cutoff of 510 eV and end at 561, a shifted 2×2×1 k-mesh and 0.2 eV of Gaussian smearing, extrapolated to none. The meta-GGA r²SCAN relaxed all the atoms, and so did the screened hybrid HSE06 for a defect that was put over 3.5 Å into the oxide. The other values, with the meta-GGA LAK's and the GGA PBEsol's, are single points on r²SCAN's structures. Each functional's last run had a search for lower electronic states, and a free spin unless a note says otherwise. A hybrid gives the oxide the widest gap of these, and is the least suited to the metal. Against 10 measured barriers for electrons, in stacks with stoichiometric interfaces, HSE06 was 1.34 eV off on average (42% of their size), mostly too low. That failed our check, as it did no better between like cases than predicting no change. Against 8 measured barriers for electrons, in stacks with oxidised interfaces, HSE06 was 0.80 eV off on average (25% of their size), mostly too low. That failed our check, as it did no better between like cases than predicting no change. A defect's shift of the barrier had the measured sign in 9 of 9 cases in HSE06, as a median over sites, though 7 of those medians were under 0.1 eV. No formation energy or size of a shift was checked. The cell is neutral, so any charge on the defect comes from the electrodes, whose Fermi level sets it. Every value is for this cell's 9.4 × 10¹³ defects per cm², with no correction to a lone defect. Inside the oxide that density favours smaller charges, lowers a positive defect's levels and raises a negative one's. No value has vibrations or temperature. The site lies 2.0 Å from the electrode's outer plane at interface 1, where O126 had two Hf and one Ti."], "members": [{"member": "C", "HSE06": 0.3, "LAK": 0.25, "r²SCAN": 0.23, "PBEsol": 0.2}, {"member": "F", "HSE06": -0.14, "LAK": -0.15, "r²SCAN": -0.14, "PBEsol": -0.13}, {"member": "H", "HSE06": -0.02, "LAK": -0.05, "r²SCAN": -0.05, "PBEsol": -0.04}, {"member": "N", "HSE06": 0.11, "LAK": 0.1, "r²SCAN": 0.09, "PBEsol": 0.08}], "agreement": {"margin": 0.02, "all methods": {"on_each_member's_sign": {"agree": 3, "disagree": 0, "too_close_to_tell": 1}, "on_each_pair's_order": {"agree": 6, "disagree": 0}}, "LAK against HSE06": {"on_each_member's_sign": {"agree": 3, "disagree": 0, "too_close_to_tell": 1}, "on_each_pair's_order": {"agree": 6, "disagree": 0}, "mean_difference": -0.025, "mean_absolute_difference_as_percent_of_the_mean_size": 17.5, "mean_absolute_difference_in_changes_between_members_as_percent_of_their_mean_size": 9.7}, "r²SCAN against HSE06": {"on_each_member's_sign": {"agree": 3, "disagree": 0, "too_close_to_tell": 1}, "on_each_pair's_order": {"agree": 6, "disagree": 0}, "mean_difference": -0.03, "mean_absolute_difference_as_percent_of_the_mean_size": 21.1, "mean_absolute_difference_in_changes_between_members_as_percent_of_their_mean_size": 15.2}, "PBEsol against HSE06": {"on_each_member's_sign": {"agree": 3, "disagree": 0, "too_close_to_tell": 1}, "on_each_pair's_order": {"agree": 6, "disagree": 0}, "mean_difference": -0.035, "mean_absolute_difference_as_percent_of_the_mean_size": 28.1, "mean_absolute_difference_in_changes_between_members_as_percent_of_their_mean_size": 23.4}}}]}